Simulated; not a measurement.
{"formula": "Y2FeNi2", "space_group": "Immm", "property": "magnetic moments under pressure", "method": {"name": "r²SCAN, from cells of slightly less and more volume with the shape and atoms relaxed, at 0 K", "program": "dft", "known_error": "In our tests of r²SCAN on three strongly magnetic metals, the net moment's fall with pressure was within 12% of the measured one in two of them, but three times too small in YFe₂, and in 29 crystals whose d ln m/d ln V was 1 or more, another meta-GGA found no magnetic order in half, and typically differed by a factor of two in the rest."}, "notes": ["The remaining notes are on the crystal's structure and ground state.", "r²SCAN puts the magnetic metals Cr, Fe and Co too low in energy beside many of their compounds, so one that has been made can seem unstable, most of all where that element is among its competing phases.", "r²SCAN can give a metal moments that are too large, or that the real one lacks, and can choose the wrong order."], "values": {"log_moment_slope_with_log_volume": 0.78, "hydrostatic_bulk_modulus_GPa": 89.0}, "structure": {"cell": {"a": 3.971, "b": 5.415, "c": 8.485}, "sites": [["Y", "4i", 0, 0, 0.3023], ["Fe", "2b", 0, 0.5, 0.5], ["Ni", "4g", 0, 0.2474, 0]], "relaxed_in": "r²SCAN", "starting_structure": "a calculated one from the Alexandria database"}, "ground_state": {"method": "r²SCAN", "program": "dft", "energy_above_hull_meV_per_atom": 44, "magnetic_order": "antiferromagnetic"}, "notes_on_the_results": {"notes": ["With 2% less and more volume (steps of 0.02 in ln V), and the shape and atoms relaxed, in the same magnetic order, the pressure changes by +1.85 and −1.71 GPa, which is a bulk modulus of 89.0 GPa. Each 1% of volume changes a by 0.17%, b by 0.50% and c by 0.33%.", "The integral of the spin density's size, which is 1.05 μB per atom, changes by −1.58% when squeezed and by +1.53% when stretched, so d ln m/d ln V is 0.78."]}, "run_times": {"this_property": ["r²SCAN relaxation in a fixed cell, 6 runs (10 atoms, 500 k-points, spin-polarised): from 26 s (1 step) to 42 s (4 steps) on 16 vCPUs (Intel Xeon), summing to 3.5 min."]}}